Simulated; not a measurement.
{"formula": "C8H20Cl4N2Pb", "space_group": "P2_1/c", "property": "point defect", "of": {"defect": "S on Cl's site", "site": ["Cl", "4e", 0.0433, 0.6917, 0.2179]}, "method": {"name": "DD-RSH-CAM supercell at one k-point, with the atoms held where r²SCAN+rVV10 left them after a search in PBEsol, and corrected for its size", "program": "VASP 6.6.1, with our DFT code for the band gap and the permittivities, and pydefect 0.10.1 for the correction", "known_error": "Four deep acceptors' levels were 0.4 to 1.2 eV deeper than measured."}, "notes": ["VASP then ran DD-RSH-CAM on four of the defect's structures and on the perfect cell, with the atoms held. Those are the states that were stable in r²SCAN or might become so, and the hybrid hasn't tested any other charge. The valence-band top is the perfect cell's highest level, moved by r²SCAN's step from its k-point to the true top, and the gap of 5.3 eV is DD-RSH-CAM's by our DFT code. These values leave out spin–orbit coupling, which narrows the ground state's gap by 0.84 eV. DD-RSH-CAM's share of exact exchange falls from 100% at short range to 35% at long range, which is the inverse of the crystal's electronic permittivity, and is half way between at 0.4 Å.", "Only the nearest neighbours are listed, so longer bonds may be left out.", "The remaining notes are on the crystal's structure and ground state.", "Without spin–orbit coupling, the gap in r²SCAN+rVV10 of a halide of Tl or Pb is typically about 10% too narrow.", "With spin–orbit coupling a gap in r²SCAN+rVV10 is usually too narrow, so it needn't be nearer the real one than the gap without."], "caution": "Some of these results are doubtful; see the notes after them.", "values": {"host_band_gap_eV": 5.34, "stable_charges": [1, 0, -1], "further_charges_may_be_stable": true, "transition_levels": [{"charges": "+1/0", "above_valence_band_eV": 1.85, "below_conduction_band_eV": 3.48}, {"charges": "0/-1", "above_valence_band_eV": 2.02, "below_conduction_band_eV": 3.31}]}, "structure": {"cell": {"a": 12.918, "b": 7.61, "c": 8.031, "beta": 107.19}, "sites": [["N", "4e", 0.1915, 0.0264, 0.5289], ["H", "4e", 0.1252, 0.5235, 0.059], ["H", "4e", 0.178, 0.0255, 0.3956], ["H", "4e", 0.2014, 0.157, 0.5683], ["H", "4e", 0.2682, 0.7165, 0.0946], ["H", "4e", 0.3298, 0.618, 0.4059], ["H", "4e", 0.3404, 0.1006, 0.8361], ["H", "4e", 0.3945, 0.1088, 0.5394], ["H", "4e", 0.4118, 0.6057, 0.9652], ["H", "4e", 0.481, 0.7075, 0.2789], ["H", "4e", 0.4739, 0.5117, 0.6758], ["Pb", "2a", 0, 0, 0], ["C", "4e", 0.2898, 0.5778, 0.1153], ["C", "4e", 0.3492, 0.5379, 0.307], ["C", "4e", 0.3933, 0.5314, 0.0687], ["C", "4e", 0.4562, 0.57, 0.2614], ["Cl", "4e", 0.0433, 0.6917, 0.2179], ["Cl", "4e", 0.2253, 0.0748, 0.1506]], "relaxed_in": "r²SCAN+rVV10", "starting_structure": "a measured one from the Crystallography Open Database"}, "ground_state": {"method": "r²SCAN+rVV10", "program": "our DFT code", "energy_above_hull_meV_per_atom": 116, "magnetic_order": "none"}, "notes_on_the_results": {"notes": ["By its imaginary polar vibration the perfect crystal would distort at 0 K, and these numbers are for the undistorted form.", "Charges from +1 to −1 were calculated, in a supercell of 140 atoms whose images lie 11.1 Å apart. There, at one mean-value k-point, away from Γ, VASP relaxed eleven defect structures with PBEsol, and then, with r²SCAN+rVV10, the best at each charge that the defect held. A relaxation stops, often at its first step in the second functional, once it is predicted to gain under 4 meV more in the first or 8 meV in the second, and that gain is counted. One that runs out of steps may have up to 50 meV left. The size correction (after Kumagai and Oba) uses a static permittivity taken as 4.4 to 8.5 by axis. In our DFT code's perturbation theory with r²SCAN a polar vibration is imaginary, at 24i cm⁻¹, so the crystal has no static permittivity of its own, and that vibration is taken as real and very soft. Of two sites it is on the one that is lowest at a charge of −1, by 0.27 eV in PBEsol. Its other charges were started only there, and on another site its levels may differ.", "As the Fermi level rises through the gap, the defect's charge goes from +1 to 0, then −1. (+1/0) lies 1.85 eV above the valence-band top and 3.48 eV below the conduction-band bottom. (0/−1) lies 2.02 eV above the valence-band top and 3.31 eV below the conduction-band bottom.", "Counting from the valence-band top, the study from r²SCAN+rVV10's energies, in HSE06's gap of 3.9 eV, has (0/−1) at 1.71 eV. That puts (0/−1) 2.18 eV below HSE06's conduction-band bottom. That study's energy at a charge of 0 isn't plain r²SCAN's, whose self-interaction tends to spread a carrier. The trapped hole's energy is taken from its orbital, as calculated in the same structure without that carrier.", "At a charge of −1, it has 1 H at 2.09 Å, where Cl had 1 H at 2.28 Å. At a charge of 0, with one unpaired electron and 93% of the atoms' spin on one S, it has 1 H at 2.29 Å, where Cl had 1 H at 2.28 Å. At a charge of +1, it has 1 Cl at 2.05 Å and 1 H at 2.32 Å, where Cl had 1 H at 2.28 Å, and lies 0.3 Å off the site, and one Cl atom has moved 2.6 Å towards the defect's site.", "At a charge of +1, DD-RSH-CAM leaves a force of 0.8 eV/Å, net of any in the perfect cell, on an atom, so that state might gain up to some tenths of an eV by relaxing. With self-interaction taken out, the study in r²SCAN traps a hole 1.71 eV from the valence-band top, at a charge of 0. Methods can differ by half an eV or more on such a carrier, even on one structure.", "No starting structure put a second hole into the first one's distortion, so a state with two may lie lower than any here, which would deepen its level or add one.", "The charge 0 is stable by only 0.08 eV, which is within this method's error, so it may not be stable at all. In the study in r²SCAN, the last hole at a charge of +1 is bound hardly more deeply, if at all, than one that traps itself in the perfect crystal, which gains perhaps 0.29 eV with its self-interaction avoided. So it may belong or pass to the host, and that charge may not be stable."]}, "run_times": {"this_property": ["Our DFT code, r²SCAN DFPT permittivity and Born charges with their ground state (70 atoms, 12 k-points, further k-points of its own for the field's response): 73 s on 16 vCPUs (Intel Xeon).", "Our DFT code, RPA@r²SCAN dielectric matrix at one q-point with its ground state (70 atoms, 1 k-point, 3,146 empty bands, 100 eV screening cutoff): 2.5 min on 16 vCPUs (Intel Xeon).", "Our DFT code, DD-RSH-CAM single point (70 atoms, 12 k-points): 2.4 min on 32 vCPUs (Intel Xeon).", "Our DFT code, DD-RSH-CAM's screened stand-in single point with band energies (70 atoms, 12 k-points, bands at 1 k-point): 2.4 min on 32 vCPUs (Intel Xeon).", "Our DFT code, r²SCAN single point, 2 runs (70 atoms): 8 s (12 k-points) and 20 s (60 k-points) on 16 vCPUs (AMD EPYC).", "Our DFT code, r²SCAN single point with band energies, 2 runs (70 atoms, 12 k-points): 11 s (bands at 10 k-points) and 22 s (bands at 44 k-points) on 16 vCPUs (AMD EPYC).", "Our DFT code, HSE06 single point with band energies (70 atoms, 12 k-points, bands at 1 k-point): 2.5 min on 32 vCPUs (AMD EPYC).", "Our DFT code, r²SCAN single point with band energies (70 atoms, 24 k-points, bands at 4 k-points): 26 s on 16 vCPUs (Intel Xeon).", "Our DFT code, r²SCAN DFPT Γ-point phonons, permittivity and Born charges with their ground state (70 atoms, 12 k-points, further k-points of its own for the field's response): 2.1 min on 16 vCPUs (AMD EPYC).", "pydefect, finite-size charge corrections, 23 runs: 2 to 10 s each on 4 vCPUs, summing to 1.9 min.", "Its runs, timed or not, include those on the perfect crystal, and the semilocal search for the defect's structures."]}}